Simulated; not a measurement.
{"formula": "Ti3IrN", "space_group": "Pm-3m", "property": "electric field gradients and quadrupole couplings", "method": {"name": "r²SCAN", "program": "dft", "known_error": "In our tests on 74 crystals, 83 quadrupole couplings of various elements lay typically 10% from the measured ones, and within 25% four times in five, though small ones can be far off."}, "notes": ["The gradients are for atoms at rest. Vzz is the tensor's principal value of largest size. A coupling is the size of eQVzz/h, for the isotope's tabulated quadrupole moment Q (Stone, IAEA, INDC(NDS)-0833, 2021).", "Spin–orbit coupling is left out, which can move the gradients at and beside Ir. In our tests it moved some heavy elements' by next to nothing, and Bi's in Bi₂Se₃ by over half."], "values": {"sites": {"Ti": {"Vzz_1e21_V_per_m2": -6.96, "asymmetry": 0.0, "Vzz_axis": "along ⟨100⟩ (towards a neighbouring N)", "isotope": "49Ti", "quadrupole_coupling_size_MHz": 41.6, "highest_NQR_line_MHz": 8.9}, "Ir": {"Vzz_1e21_V_per_m2": 0.0}, "N": {"Vzz_1e21_V_per_m2": 0.0}}}, "structure": {"cell": {"a": 4.067}, "sites": [["Ti", "3c", 0, 0.5, 0.5], ["Ir", "1a", 0, 0, 0], ["N", "1b", 0.5, 0.5, 0.5]], "relaxed_in": "r²SCAN", "starting_structure": "a calculated one from the Alexandria database"}, "ground_state": {"method": "r²SCAN", "program": "dft", "energy_above_hull_meV_per_atom": 91, "magnetic_order": "none"}, "notes_on_the_results": {"notes": ["Among the atoms of Ti, Vzz lies along 3 different directions.", "The remaining notes are on the crystal's structure and ground state.", "The crystal lies 91 meV per atom above another structure of this formula, one from Alexandria in space group Imma."]}, "run_times": {"this_property": ["r²SCAN single point with electric field gradients, 2 runs (5 atoms): 11 s (2,916 k-points) and 17 s (5,488 k-points) on 4 vCPUs (Intel Xeon)."]}}